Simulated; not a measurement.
{"property": "adsorption energy", "adsorbate": "Mo(C6H6)2", "adsorbate_name": "bis(benzene)molybdenum", "adsorbate_formula": "C12H12Mo", "surface": "amorphous SiO₂ with 4.1 OH per nm²", "series": ["Adsorption of compounds of Mo on amorphous SiO₂ with 4.1 OH per nm², changing the ligands", "Adsorption of Mo(C6H6)2 on hydroxylated amorphous oxides, changing the oxide", "Adsorption of Mo(C6H6)2 on the metals, nitrides and oxides that meet in selective deposition, changing the surface", "Adsorption of Mo(C6H6)2 on amorphous SiO₂, changing how the surface is ended"], "definition": "The energy of the slab with one adsorbate, less those of the relaxed clean slab and the free adsorbate, so that a negative one means binding. It has no zero-point, thermal or spin–orbit term.", "method": "Plane-wave PAW DFT, with a dipole correction and Gaussian smearing of 0.01 eV, extrapolated to none. r²SCAN+rVV10 relaxed the slabs at a cutoff of 570 eV with the Γ point. rev-vdW-DF2, RPBE-D3, HSE06-D3 and ωB97M-V are self-consistent single points on those structures, at 510 eV (570 for ωB97M-V). D3 is the dftd3 library's, with zero damping for RPBE and Becke–Johnson damping for HSE06. The free adsorbate is in a box, at Γ, relaxed from a conformer that the learned potential OrbMol chose. The DFT code's cutoffs are the middle of a smooth edge, and its single points have its search for lower electronic states. The slab's runs have no spin, and that with the adsorbate was tested for a magnetic state.", "slab": "The slab was cut from a glass that the learned potential PET-MAD-S 1.6 quenched from the melt, and that r²SCAN+rVV10 relaxed to zero stress. Its lower part is held, and the cut bonds there are capped with H or OH. That potential chose which silanols to condense, and annealed the top, and r²SCAN+rVV10 then chose among several forms. Its cell has 60 O, 29 Si and 12 H, and one adsorbate on one side, which is 0.69 per nm².", "search": "The learned potential PET-MAD with D3 and another learned potential proposed poses from 240 starts and 48 further moves. DFT took a few steps in 14 trials, and went on to relax 3. The search was for the whole molecule, and didn't look for its reactions, whose products may lie much lower. A further search with PET-MAD, from 80 more starts, let the molecule's ligands slip on its metal, and DFT's trials include its best whole poses. Starts were put in contact, so a barrier may lie between the gas and a structure here.", "known_errors": "Against 14 measured energies of small molecules on hydroxylated silica, r²SCAN+rVV10 failed our check. It missed them by 0.51 eV on average (95% of their mean), mostly binding too strongly, and changes between like cases by 0.30 eV (326%). The other methods' errors in the energies were 83% in rev-vdW-DF2, 78% in RPBE-D3, 101% in HSE06-D3 and 93% in ωB97M-V. All but one of those cases set a powder against the best site of a small patch of glass, which has deep hollows and strained Si. They leave out additions across a Si–O bond, by a rule made after the first results. On quartz, the one crystal, r²SCAN+rVV10's error was 5%. None of those adsorbates had Mo. In 76 adsorptions of molecules on silicon and, less often, its oxide and nitride, mostly weak ones, the mean differences from our values corrected to CCSD(T) were 8% (0.05 eV) for r²SCAN+rVV10, 10% for rev-vdW-DF2, 12% for ωB97M-V, 15% for RPBE-D3 and 17% for HSE06-D3. In 70 random cases, two searches that were at least as thorough as this one differed by over 0.05 eV in five (by up to 1.2 eV, or about 50%), and in a sixth only one of them found a minimum with the molecule whole. So a lower structure is missed in a few per cent or more. In 25 cases, 1.3 to 2 times the area moved the energy by 0.02 eV on average (1%), and 0.19 at most. In 27 cases on nine crystalline faces, a slab half as thick again moved it by 0.01 eV on average (1%) and 0.08 at most, but on rutile TiO₂(110) the thickness moved it by up to 0.3 eV (12%). ", "notes": ["This is one patch of 1.5 nm² of one glass, whose sites differ from each other and from other patches'. It has strained small rings, and hollows about 5 Å deep.", "The energies here count from a higher, metastable form."], "adsorption_energy_eV": {"r²SCAN+rVV10": -1.07, "rev-vdW-DF2": -0.94, "RPBE-D3": -1.05, "HSE06-D3": -1.13, "ωB97M-V": -1.15}, "agreement": "The 5 functionals agree on the sign. They span 0.21 eV, or 20% of r²SCAN+rVV10's value.", "log10_of_the_desorption_rate_per_s": {"about": "Only an estimate, which takes the binding energy for the barrier. Its prefactor of 1e16 per second is assumed, and could be off by two or three powers of ten. Each 0.1 eV of error in the energy is about another, and r²SCAN+rVV10 mostly binds too strongly, so the true rate is probably higher, and may lie outside the range. A reaction may come first.", "150 °C": {"r²SCAN+rVV10": 3, "range_over_the_functionals": [2, 5]}, "300 °C": {"r²SCAN+rVV10": 7, "range_over_the_functionals": [6, 8]}}, "in_r²SCAN+rVV10": {"geometry": {"about": "A bond here is a distance within 0.4 Å of the sum of two covalent radii, or 0.3 Å with H.", "binding": "No atom of it is within bonding distance of the surface, and it has no ordinary hydrogen bond.", "pair_that_comes_nearest_to_a_bond_ang": {"adsorbate Mo to surface H": 2.81}, "height_of_its_lowest_C_over_the_outermost_O_ang": -0.9, "its_most_changed_bonds_free_and_adsorbed_ang": {"Mo–C": [[2.277, 2.306], [2.277, 2.3], [2.277, 2.295], [2.277, 2.294]]}, "largest_move_in_the_slab_but_for_H_ang": {"O": 0.23}, "shortest_distance_to_its_periodic_images_ang": 5.87}, "parts_of_the_energy_eV": {"straining_the_slab": 0.15, "straining_the_adsorbate": 0.05, "between_its_periodic_images_without_the_slab": -0.01, "joining_the_two_in_those_shapes": -1.26}, "rVV10's_term_within_the_whole_eV": -0.52, "bader_charges_e": {"net_on_the_adsorbate's_atoms": 0.11}, "dipole_of_the_free_adsorbate_debye": 0.0, "shift_of_the_vacuum_level_on_adsorption_eV": -0.33, "other_relaxed_structures": [{"binding": "No atom of it is within bonding distance of the surface, and it has no ordinary hydrogen bond.", "energy_from_the_same_zero_eV": -1.0}], "structure": {"about": "In Å, from the slab's nearest atom, with z along the outward normal.", "cell_ang": [[12.048, 0.0, 0.0], [-0.184, 12.041, 0.0], [0.0, 0.0, 32.0]], "adsorbate": ["Mo 1.78 -1.74 1.32", "C 2.03 -1.77 3.57", "C 1.43 -2.99 3.19", "C 0.22 -2.98 2.45", "C -0.39 -1.75 2.11", "C 0.21 -0.53 2.49", "C 1.43 -0.54 3.22", "H 2.97 -1.77 4.11", "H 1.90 -3.93 3.44", "H -0.24 -3.92 2.16", "H -1.33 -1.75 1.57", "H -0.26 0.41 2.24", "H 1.89 0.40 3.50", "C 2.38 -0.53 -0.53", "C 3.49 -0.57 0.35", "C 4.00 -1.81 0.78", "C 3.41 -3.02 0.34", "C 2.30 -2.98 -0.54", "C 1.78 -1.74 -0.97", "H 2.03 0.43 -0.88", "H 3.94 0.35 0.69", "H 4.85 -1.84 1.45", "H 3.80 -3.97 0.67", "H 1.85 -3.91 -0.87", "H 0.94 -1.71 -1.65"], "nearest_atoms_of_the_slab": ["H 0.00 0.00 0.00", "H -0.22 -3.26 -0.10", "O -0.64 -4.06 -0.46", "O 2.15 2.39 -2.57", "O -0.76 0.49 -0.39", "O -1.13 -2.96 -2.84", "O 1.91 -0.21 -3.69", "O 3.14 -5.21 -3.00", "Si 1.37 1.33 -3.53", "O 2.12 -2.88 -4.05", "H -2.58 0.13 -0.34", "O 0.38 2.91 -0.81", "Si 1.48 -1.49 -4.62", "Si -0.64 1.76 -1.39", "O 7.45 -2.01 -0.08", "O -0.12 1.30 -2.88", "O 4.94 -6.16 -1.32", "O -0.14 -1.51 -4.70", "O 6.41 -4.06 -1.30", "Si 2.19 -4.52 -4.12", "O 0.70 -5.07 -3.86", "H 7.72 -1.08 -0.20", "Si 1.35 3.65 -1.88", "Si -1.57 -4.09 -1.77", "O 2.64 -7.34 -1.38", "Si 3.74 -6.56 -2.31", "Si -1.41 -2.43 -4.34", "O -3.49 0.30 -0.63"]}}, "orbital_levels_from_the_vacuum_eV": {"about": "A thin slab's edges differ from a thick crystal's, and may be those of either face. An empty level within 1.2 eV of the vacuum is left out.", "r²SCAN+rVV10": {"clean_slab_over_the_whole_zone": {"highest_filled": -8.15, "lowest_empty": -1.94}, "free_adsorbate": {"highest_filled": -3.15, "lowest_empty": -1.27}, "with_the_adsorbate_on_the_mesh": {"highest_filled": -3.72, "lowest_empty": -1.64, "shares_of_those_on_the_adsorbate": [0.94, 0.97]}}, "HSE06": {"clean_slab_over_the_whole_zone": {"highest_filled": -9.09, "lowest_empty": -1.75}, "free_adsorbate": {"highest_filled": -3.77}, "with_the_adsorbate_on_the_mesh": {"highest_filled": -4.28, "lowest_empty": -1.37, "shares_of_those_on_the_adsorbate": [0.94, 0.09]}}}, "runs_below": "They are those on the slab with its adsorbate, and any that ran out of memory. The references' had like inputs, and are left out with their warnings. The first steps were stopped after six on purpose, which the DFT code can call a failure.", "run_times": ["relaxations with a learned potential, and not DFT (126 atoms): 47 s on one shared H100.", "search for poses with the learned potential PET-MAD-S 1.6.0 and D3, 2 runs (126 atoms): 1,427 to 2,160 s each on 16 vCPUs (AMD EPYC, Intel Xeon).", "r²SCAN+rVV10 first steps from several poses in the DFT code, 4 runs (126 atoms): 173 to 538 s each on 8 vCPUs (AMD EPYC, Intel Xeon).", "r²SCAN+rVV10 relaxation, 3 runs (126 atoms): 40 to 337 s each on 8 vCPUs (AMD EPYC).", "r²SCAN+rVV10 single point, 2 runs (126 atoms): 272 to 314 s each on 8 vCPUs (AMD EPYC).", "rev-vdW-DF2 and RPBE single points (126 atoms): 44 s on 8 vCPUs (AMD EPYC).", "HSE06 single point (126 atoms): 22 s on one H200.", "ωB97M-V single point (126 atoms): 23 s on one H200."]}